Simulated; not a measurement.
{"material": "amorphous SiO₂/largely crystalline HfO₂ with an oxide layer of 50% La and 50% Tm", "family": "dipole layers between amorphous silica and largely crystalline hafnia", "design": {"dopant": "La", "codopant": "Tm", "share": 50}, "added_cations_1e14_per_cm2": {"La": 3.63, "Tm": 3.63}, "method": "Learned potentials made this structure. NEP89 quenched the two films, and PET-MAD relaxed them, and then, with every mass set to 25 u, melted the middle of the stack at 5000 K, held it at 3200 K for 4.5 ps, cooled it to 1400 K in 9 ps and then to 100 K, and relaxed it. r²SCAN in our DFT code at 500 eV (PAW, Γ point, dipole correction) then relaxed it for up to 12 steps, towards 0.12 eV/Å. Atoms tagged 0 stayed where the potentials put them, and those tagged 2 moved as one body. The undoped stacks' and crystalline oxides' values were calculated beforehand in our DFT code, with the same PAW files. A threshold shift is the vacuum step of a blank, which is the same stack with a layer of HfO₂, less this stack's. The learned potential is poor for open 4f shells, so it melted Lu in place of Tm, and only the DFT relaxation tells the two apart. There Tm is trivalent, with its 4f electrons held in the core, so their levels are left out of the gap.", "check_against_measurements": "This method missed its check: for six elements, differences between mean shifts were 0.32 V off, where 0.25 was allowed and predicting no change gives 0.44. That supports a large change's direction, and not its size. The other quantities are unchecked. No measured shift was compared for Tm.", "limits": "There is no silicon channel, gate metal or fixed charge, and the layer was put at the interface by hand. The potentials have no explicit long-range electrostatics. PET-MAD's energies favour large dipoles more than r²SCAN's do, so it probably exaggerates differences between layers. The slab's free faces can set its gap. The melt's height is fixed by an assumed volume for each oxide, which the added thickness mostly repeats.", "note": "This is one small glass. Its step scatters from glass to glass by 0.6 to 1.2 V, depending on the layer, so only the mean of many is a prediction. A state's shares are as our DFT code divides it among the atoms, and another division would give other shares.", "caution": "Some of these results are doubtful; see the notes after them.", "zero_of_the_shifts": "The blank only adds HfO₂ to HfO₂, which should shift nothing, yet its vacuum step lies 0.26 ± 0.05 V from that of the stack with no layer, for an unknown cause. So the zero of these shifts is unsure by about that much, and those from the blank were mostly more negative than the measured ones.", "threshold_shift_of_all_cells_V": {"mean": -0.441, "standard_error": 0.075, "cells": 128, "mean_from_the_stack_with_no_layer": -0.177}, "r2SCAN": {"vacuum_step_hafnia_less_silica_eV": -0.053, "slab_gap_eV": 3.951, "highest_filled_state_shares": {"O": 0.95, "Si": 0.0, "Hf": 0.05, "La": 0.0, "Tm": 0.0}, "lowest_empty_state_shares": {"O": 0.58, "Si": 0.24, "Hf": 0.04, "La": 0.08, "Tm": 0.06}, "threshold_shift_V": -1.214, "largest_force_left_eV_per_angstrom": 0.106, "dopants": {"La": {"effective_coordination_number": 5.13, "oxygen_bond_angstrom": 2.434, "share_of_its_oxygens_on_Si": 0.47, "share_of_its_oxygens_on_Hf": 0.47}, "Tm": {"effective_coordination_number": 5.11, "oxygen_bond_angstrom": 2.21, "share_of_its_oxygens_on_Si": 0.52, "share_of_its_oxygens_on_Hf": 0.43}}, "Si_O_Si_bridges": 41, "oxygens_on_one_Si": 14, "O_O_bonds": 0}, "structure_from_the_learned_potentials": {"cell_angstrom": [10.5, 10.5, 29.0], "elements": "O O Si O O O O O O Si Si O Si Si Si O O O Si O O O Si O O O Si Si O O Si O O O Si O Si O O Si O O O O O Si O Si O Si Si O O Si Si Si O O O O O Si O O O O Si Si O O O O Hf O O Hf Hf O O Hf O O O Hf O O O O O O O O O Hf O O O Hf Hf O O Hf O Hf O O Hf O Hf O Hf O O O Hf O Hf Hf O O O O O Hf Hf O Hf Hf Hf Hf O O O O O O Hf O O O O Hf O O La O Tm O La Tm O Tm La O O O O O O Tm La O O O", "tags": "01111011100000101111101111100001011011100010001001100011011011101101010121122121111122211211222211222111122221212111122222112112111111221122222211111111111111111111", "positions_angstrom": [[4.499, 5.243, 7.882], [2.118, 2.484, 9.386], [6.638, 4.02, 10.929], [9.239, 6.205, 13.054], [3.414, 9.064, 12.152], [5.368, 9.921, 7.712], [6.26, 3.472, 12.368], [7.69, 3.034, 10.2], [9.823, 6.717, 10.302], [0.792, 3.009, 8.533], [7.914, 2.068, 6.259], [8.447, 5.785, 8.392], [2.76, 0.124, 5.518], [0.438, 2.083, 5.748], [8.298, 6.388, 9.877], [2.792, 8.955, 5.105], [1.05, 5.301, 12.06], [7.412, 7.773, 10.08], [10.205, 4.896, 12.92], [7.461, 5.432, 10.864], [9.746, 9.302, 9.629], [0.823, 3.657, 5.364], [5.918, 7.73, 10.902], [6.365, 0.899, 9.711], [9.557, 8.63, 12.095], [6.528, 0.415, 12.294], [2.639, 1.853, 10.789], [3.788, 9.513, 7.906], [1.086, 4.467, 7.814], [6.609, 2.054, 5.254], [2.963, 7.455, 5.936], [4.946, 6.814, 9.991], [4.731, 3.863, 5.628], [3.557, 5.473, 12.67], [4.388, 5.376, 9.482], [4.02, 1.155, 5.1], [2.534, 4.742, 11.663], [1.418, 8.276, 10.852], [8.525, 8.502, 14.494], [8.201, 5.135, 6.935], [9.337, 1.757, 5.505], [6.716, 5.608, 6.366], [9.14, 1.243, 11.414], [8.079, 3.522, 6.963], [2.84, 0.066, 7.137], [6.01, 0.874, 8.128], [5.309, 4.167, 10.03], [5.057, 2.26, 5.786], [9.622, 5.495, 6.165], [9.146, 2.726, 10.806], [5.492, 0.391, 11.059], [3.342, 8.028, 7.413], [1.396, 0.926, 5.058], [5.08, 5.308, 6.353], [2.538, 9.487, 10.894], [1.955, 8.903, 19.128], [7.493, 1.018, 7.449], [4.196, 1.329, 10.963], [6.04, 7.458, 12.452], [1.676, 6.366, 5.952], [2.908, 5.156, 10.122], [9.594, 7.736, 13.561], [10.112, 3.073, 9.581], [4.261, 6.503, 5.555], [3.312, 9.576, 9.459], [9.457, 3.676, 12.106], [0.707, 5.04, 6.302], [10.328, 8.226, 10.645], [0.707, 1.94, 7.33], [2.547, 3.099, 11.851], [5.08, 1.998, 7.399], [5.633, 9.319, 10.621], [9.077, 4.713, 22.403], [5.853, 10.185, 20.227], [9.7, 0.772, 15.314], [3.825, 2.126, 23.508], [7.325, 2.127, 23.51], [3.769, 2.888, 18.958], [5.574, 6.075, 23.883], [0.182, 6.184, 19.622], [9.433, 0.929, 18.054], [1.105, 6.277, 17.806], [5.521, 5.032, 20.278], [0.222, 0.717, 19.68], [0.321, 8.85, 22.127], [9.078, 3.271, 23.932], [3.825, 8.849, 22.124], [4.009, 8.286, 14.789], [1.248, 1.99, 18.51], [3.829, 6.127, 21.925], [7.223, 5.132, 18.228], [8.826, 5.039, 20.343], [7.319, 8.848, 22.125], [9.07, 9.962, 22.41], [7.323, 6.129, 21.925], [9.07, 0.827, 23.883], [4.578, 0.375, 17.381], [8.7, 3.554, 18.957], [5.573, 9.965, 22.413], [7.33, 3.599, 22.117], [2.074, 3.268, 23.926], [7.584, 0.706, 19.818], [6.64, 0.72, 15.148], [5.294, 3.931, 18.553], [3.916, 5.48, 18.136], [0.325, 6.13, 21.923], [5.578, 4.715, 22.402], [5.574, 0.83, 23.889], [0.322, 7.372, 23.513], [5.575, 7.514, 19.609], [3.824, 7.373, 23.513], [0.096, 4.348, 14.372], [9.069, 8.517, 23.937], [0.08, 4.249, 18.908], [0.823, 5.649, 15.896], [1.799, 7.543, 20.043], [7.314, 6.459, 19.843], [0.323, 2.126, 23.507], [2.073, 6.073, 23.879], [3.827, 3.597, 22.115], [2.073, 0.826, 23.88], [0.321, 0.878, 21.924], [8.831, 3.446, 16.931], [6.103, 1.398, 16.892], [7.32, 7.373, 23.514], [2.004, 10.126, 20.211], [2.09, 3.836, 18.485], [2.073, 9.96, 22.408], [7.755, 5.085, 16.131], [3.716, 6.534, 19.881], [5.919, 8.297, 16.847], [9.1, 9.996, 20.292], [6.801, 2.425, 18.795], [9.318, 6.236, 16.076], [3.831, 0.878, 21.926], [2.073, 8.516, 23.936], [5.325, 9.332, 18.433], [3.385, 8.397, 18.423], [7.321, 0.879, 21.927], [0.325, 3.598, 22.113], [5.57, 8.52, 23.942], [2.077, 4.712, 22.402], [9.074, 6.075, 23.881], [5.576, 3.273, 23.928], [6.08, 8.922, 14.307], [7.127, 10.358, 17.955], [2.688, 7.421, 13.446], [0.604, 7.6, 14.185], [8.195, 1.822, 13.788], [0.012, 2.189, 16.631], [9.122, 2.128, 20.247], [4.254, 6.967, 16.423], [5.122, 4.25, 14.193], [1.825, 0.476, 11.098], [5.935, 5.919, 15.515], [1.516, 3.826, 16.545], [5.444, 3.299, 16.585], [2.666, 6.071, 15.249], [2.201, 5.041, 20.212], [8.143, 10.022, 10.675], [9.181, 9.44, 16.79], [9.009, 7.304, 19.221], [0.718, 9.42, 18.23], [7.447, 3.815, 14.654]]}, "structure_after_r2SCAN": {"cell_angstrom": [10.5, 10.5, 29.0], "elements": "O O Si O O O O O O Si Si O Si Si Si O O O Si O O O Si O O O Si Si O O Si O O O Si O Si O O Si O O O O O Si O Si O Si Si O O Si Si Si O O O O O Si O O O O Si Si O O O O Hf O O Hf Hf O O Hf O O O Hf O O O O O O O O O Hf O O O Hf Hf O O Hf O Hf O O Hf O Hf O Hf O O O Hf O Hf Hf O O O O O Hf Hf O Hf Hf Hf Hf O O O O O O Hf O O O O Hf O O La O Tm O La Tm O Tm La O O O O O O Tm La O O O", "tags": "01111011100000101111101111100001011011100010001001100011011011101101010121122121111122211211222211222111122221212111122222112112111111221122222211111111111111111111", "positions_angstrom": [[4.499, 5.243, 7.882], [2.137, 2.519, 9.354], [6.622, 4.081, 10.929], [9.212, 6.307, 13.026], [3.437, 9.217, 12.111], [5.368, 9.921, 7.712], [6.262, 3.516, 12.366], [7.672, 3.122, 10.155], [9.815, 6.791, 10.264], [0.792, 3.009, 8.533], [7.914, 2.068, 6.259], [8.447, 5.785, 8.392], [2.76, 0.124, 5.518], [0.438, 2.083, 5.748], [8.289, 6.432, 9.863], [2.792, 8.955, 5.105], [1.01, 5.38, 12.024], [7.4, 7.82, 10.036], [10.175, 4.993, 12.908], [7.443, 5.498, 10.867], [9.758, 9.386, 9.629], [0.823, 3.657, 5.364], [5.905, 7.789, 10.864], [6.331, 0.958, 9.706], [9.537, 8.699, 12.066], [6.489, 0.432, 12.275], [2.624, 1.923, 10.778], [3.788, 9.513, 7.906], [1.086, 4.467, 7.814], [6.609, 2.054, 5.254], [2.963, 7.455, 5.936], [4.92, 6.871, 9.964], [4.731, 3.863, 5.628], [3.523, 5.585, 12.592], [4.362, 5.425, 9.476], [4.02, 1.155, 5.1], [2.49, 4.826, 11.619], [1.412, 8.347, 10.893], [8.499, 8.661, 14.438], [8.201, 5.135, 6.935], [9.337, 1.757, 5.505], [6.716, 5.608, 6.366], [9.083, 1.33, 11.402], [8.079, 3.522, 6.963], [2.84, 0.066, 7.137], [6.01, 0.874, 8.128], [5.273, 4.232, 10.066], [5.057, 2.26, 5.786], [9.622, 5.495, 6.165], [9.117, 2.806, 10.788], [5.453, 0.419, 11.042], [3.342, 8.028, 7.413], [1.396, 0.926, 5.058], [5.08, 5.308, 6.353], [2.512, 9.583, 10.876], [1.916, 9.197, 19.044], [7.493, 1.018, 7.449], [4.169, 1.378, 10.953], [6.032, 7.572, 12.421], [1.676, 6.366, 5.952], [2.861, 5.221, 10.072], [9.56, 7.837, 13.547], [10.109, 3.089, 9.572], [4.261, 6.503, 5.555], [3.275, 9.622, 9.438], [9.426, 3.778, 12.074], [0.707, 5.04, 6.302], [10.322, 8.292, 10.632], [0.707, 1.94, 7.33], [2.503, 3.184, 11.815], [5.08, 1.998, 7.399], [5.611, 9.365, 10.549], [9.043, 5.036, 22.33], [5.806, 10.494, 20.158], [9.637, 1.019, 15.25], [3.791, 2.449, 23.436], [7.291, 2.45, 23.438], [3.771, 3.176, 18.941], [5.54, 6.398, 23.811], [0.142, 6.496, 19.533], [9.426, 1.206, 17.961], [1.072, 6.608, 17.696], [5.516, 5.332, 20.204], [0.177, 1.008, 19.613], [0.287, 9.172, 22.054], [9.044, 3.593, 23.86], [3.791, 9.171, 22.051], [3.956, 8.498, 14.717], [1.218, 2.276, 18.473], [3.795, 6.45, 21.852], [7.198, 5.424, 18.151], [8.8, 5.363, 20.269], [7.285, 9.17, 22.053], [9.036, 10.284, 22.337], [7.289, 6.451, 21.852], [9.036, 1.15, 23.81], [4.542, 0.689, 17.334], [8.678, 3.872, 18.894], [5.539, 10.288, 22.34], [7.296, 3.921, 22.044], [2.04, 3.591, 23.854], [7.534, 1.022, 19.764], [6.583, 0.951, 15.097], [5.27, 4.226, 18.486], [3.872, 5.755, 18.089], [0.291, 6.452, 21.851], [5.544, 5.038, 22.329], [5.54, 1.153, 23.817], [0.288, 7.695, 23.44], [5.532, 7.812, 19.525], [3.79, 7.696, 23.44], [0.072, 4.459, 14.363], [9.035, 8.839, 23.865], [0.056, 4.572, 18.827], [0.828, 5.882, 15.837], [1.758, 7.841, 19.961], [7.273, 6.76, 19.77], [0.289, 2.448, 23.434], [2.039, 6.396, 23.807], [3.793, 3.92, 22.042], [2.039, 1.149, 23.807], [0.287, 1.201, 21.851], [8.822, 3.72, 16.872], [6.078, 1.674, 16.837], [7.286, 7.695, 23.441], [1.957, 10.415, 20.13], [2.078, 4.093, 18.462], [2.039, 10.283, 22.335], [7.749, 5.348, 16.07], [3.676, 6.834, 19.824], [5.868, 8.599, 16.771], [9.049, 10.306, 20.218], [6.782, 2.719, 18.718], [9.315, 6.473, 15.971], [3.797, 1.201, 21.853], [2.039, 8.839, 23.863], [5.288, 9.634, 18.375], [3.352, 8.701, 18.35], [7.287, 1.201, 21.854], [0.291, 3.921, 22.04], [5.536, 8.842, 23.869], [2.043, 5.035, 22.329], [9.04, 6.398, 23.809], [5.542, 3.595, 23.855], [6.043, 9.119, 14.278], [7.093, 10.644, 17.906], [2.668, 7.561, 13.382], [0.582, 7.712, 14.137], [8.133, 2.028, 13.747], [0.011, 2.456, 16.539], [9.1, 2.431, 20.155], [4.192, 7.242, 16.407], [5.124, 4.518, 14.169], [1.784, 0.558, 11.075], [5.912, 6.192, 15.492], [1.532, 4.101, 16.528], [5.41, 3.568, 16.515], [2.685, 6.255, 15.17], [2.16, 5.348, 20.146], [8.131, 10.067, 10.695], [9.136, 9.7, 16.764], [8.956, 7.604, 19.097], [0.688, 9.69, 18.13], [7.438, 4.085, 14.595]]}, "notes_on_the_results": {"known_limit": "Where our DFT code holds a lanthanide's 4f shell in the core, it uses pslibrary's PAW files with an added f projector. That projector was set by agreement with VASP, so a repeat in VASP isn't wholly independent. "}, "run_times": ["melt and quench of 2 cells with the learned potential PET-MAD, 64 runs (164 atoms): 2,121 to 5,505 s each on 4 vCPUs (AMD EPYC, Intel Xeon).", "r²SCAN relaxation in our DFT code, 128 runs (164 atoms): 119 to 1,366 s each on 16 vCPUs (AMD EPYC, Intel Xeon).", "HSE06 single point in our DFT code, 4 runs (164 atoms): 464 to 1,400 s each on 16 vCPUs (AMD EPYC, Intel Xeon)."]}